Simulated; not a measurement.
{"formula": "Mg3Ti2VN6", "space_group": "P-1", "property": "electric field gradients and quadrupole couplings", "method": {"name": "r²SCAN", "program": "dft", "known_error": "In our tests on 74 crystals, none a known magnet or with a U, 83 quadrupole couplings lay typically 10% from the measured ones, but small ones can be far off, and in four salts with nearly degenerate d orbitals Fe's Mössbauer splittings were mostly 1.6 to 3 times too large."}, "notes": ["The gradients are for atoms at rest. Vzz is the tensor's principal value of largest size. A coupling is the size of eQVzz/h, for the isotope's tabulated quadrupole moment Q (Stone, IAEA, INDC(NDS)-0833, 2021). A site's number counts its element's sites in the structure's order.", "The gradients are those of the magnetic state, whose order, uneven filling of the orbitals or slight distortion can give a site a gradient or an asymmetry that the structure's symmetry forbids. Where it makes a site's atoms differ, the largest is given. An NQR line leaves out the hyperfine field of that order, which would split it.", "The remaining notes are on the crystal's structure and ground state.", "r²SCAN can choose the wrong magnetic order, or give one to a crystal that really has none."], "caution": "Some of these results are doubtful; see the notes after them.", "values": {"sites": {"Mg1": {"Vzz_1e21_V_per_m2": -0.182, "asymmetry": 0.23, "isotope": "25Mg", "quadrupole_coupling_size_MHz": 0.874, "highest_NQR_line_MHz": 0.26}, "Mg2": {"Vzz_1e21_V_per_m2": -0.5, "asymmetry": 0.34, "isotope": "25Mg", "quadrupole_coupling_size_MHz": 2.41, "highest_NQR_line_MHz": 0.708}, "Mg3": {"Vzz_1e21_V_per_m2": 0.42, "asymmetry": 0.46, "isotope": "25Mg", "quadrupole_coupling_size_MHz": 2.04, "highest_NQR_line_MHz": 0.59}, "Ti1": {"Vzz_1e21_V_per_m2": -0.95, "asymmetry": 0.29, "isotope": "49Ti", "quadrupole_coupling_size_MHz": 5.67, "highest_NQR_line_MHz": 1.21}, "Ti2": {"Vzz_1e21_V_per_m2": 1.48, "asymmetry": 0.76, "isotope": "49Ti", "quadrupole_coupling_size_MHz": 8.87, "highest_NQR_line_MHz": 1.78}, "V": {"Vzz_1e21_V_per_m2": -3.88, "asymmetry": 0.43, "Vzz_axis": "at 60° to its shortest bond (to N)", "isotope": "51V", "quadrupole_coupling_size_MHz": 4.87, "highest_NQR_line_MHz": 1.03}, "N1": {"Vzz_1e21_V_per_m2": -2.11, "asymmetry": 0.18, "isotope": "14N", "quadrupole_coupling_size_MHz": 1.04, "highest_NQR_line_MHz": 0.831}, "N2": {"Vzz_1e21_V_per_m2": 1.39, "asymmetry": 0.38, "isotope": "14N", "quadrupole_coupling_size_MHz": 0.688, "highest_NQR_line_MHz": 0.581}, "N3": {"Vzz_1e21_V_per_m2": -1.13, "asymmetry": 0.63, "isotope": "14N", "quadrupole_coupling_size_MHz": 0.558, "highest_NQR_line_MHz": 0.506}, "N4": {"Vzz_1e21_V_per_m2": 1.0, "asymmetry": 0.96, "isotope": "14N", "quadrupole_coupling_size_MHz": 0.496, "highest_NQR_line_MHz": 0.49}, "N5": {"Vzz_1e21_V_per_m2": -0.76, "asymmetry": 0.31, "isotope": "14N", "quadrupole_coupling_size_MHz": 0.377, "highest_NQR_line_MHz": 0.313}, "N6": {"Vzz_1e21_V_per_m2": -1.29, "asymmetry": 0.43, "isotope": "14N", "quadrupole_coupling_size_MHz": 0.638, "highest_NQR_line_MHz": 0.547}}}, "structure": {"cell": {"a": 5.99, "b": 6.065, "c": 6.766, "alpha": 104.03, "beta": 102.89, "gamma": 90.09}, "sites": [["Mg", "2i", 0.0769, 0.33, 0.3273], ["Mg", "2i", 0.2516, 0.0048, 0.0035], ["Mg", "2i", 0.4132, 0.6646, 0.6613], ["Ti", "2i", 0.0761, 0.8199, 0.3136], ["Ti", "2i", 0.4001, 0.1566, 0.6552], ["V", "2i", 0.274, 0.5135, 0.01], ["N", "2i", 0.0075, 0.7408, 0.0109], ["N", "2i", 0.1681, 0.4047, 0.6745], ["N", "2i", 0.1703, 0.9326, 0.6646], ["N", "2i", 0.3272, 0.5868, 0.3156], ["N", "2i", 0.3375, 0.0759, 0.3445], ["N", "2i", 0.4961, 0.734, 0.002]], "relaxed_in": "r²SCAN", "starting_structure": "a calculated one, made by putting other elements into a structure from the Materials Project or the Crystallography Open Database and relaxing it with the learned potential PET-OMat"}, "ground_state": {"method": "r²SCAN", "program": "dft", "energy_above_hull_meV_per_atom": 20, "magnetic_order": "antiferromagnetic"}, "notes_on_the_results": {"notes": ["By Löwdin's projections, V's d orbitals hold 3.49 electrons, and dxy + dx²−y² − (dxz + dyz)/2 − dz² is −0.27, with z along the axis of Vzz. These counts move charge from anions to cations, so they compare only between sites with like neighbours, and to about 0.03 electron. A positive imbalance makes Vzz more positive, but uneven p orbitals, which aren't counted, often outweigh it.", "Where the asymmetry is near 1, Vzz's sign and axis say little.", "The remaining notes are on the crystal's structure and ground state.", "The crystal's relaxation began in space group C2/m with 12 atoms in the primitive cell, and didn't keep that symmetry.", "Calculated moments can open a gap as narrow as this crystal's in one that is really a metal, as r²SCAN's do in TaSe₂, though a real gap may also be wider."]}, "run_times": {"this_property": ["r²SCAN single point with electric field gradients (48 atoms, 240 k-points, spin-polarised): 4.3 min on 16 vCPUs (AMD EPYC).", "r²SCAN single point (48 atoms, 240 k-points, spin-polarised): 5.9 min on 16 vCPUs (AMD EPYC).", "Together these used 2.7 vCPU-hours."]}}